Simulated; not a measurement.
{"formula": "Tl2AgICl6", "space_group": "C2/m", "property": "Bader charges", "method": {"name": "r²SCAN+rVV10, with Bader's analysis of the density", "program": "our DFT code", "known_error": "In our tests on over 100 crystals, our DFT code's and VASP's mean charges of an element differed by 0.01 e in the median, and by about 0.3 e at most, in perchlorates, where our DFT code's match a calculation with all the electrons."}, "notes": ["Sites are numbered by element in the order of the structure's list, and are given only where an element's atoms differ by 0.05 e or more.", "A Bader charge is not an oxidation state: in a salt it's usually smaller, and in an alloy it also counts how the atoms share the space.", "Our own script averages the atoms' charges, and gives any maximum of the density on a bond between two like atoms of a non-metal or metalloid to those atoms.", "The values leave out spin–orbit coupling.", "The remaining notes are on the crystal's structure and ground state.", "r²SCAN+rVV10 puts Cu's and Ag's filled d levels too high, so such a compound's gap is typically 1 to 2 eV too narrow, and can close."], "caution": "The crystal's structure or ground state is in some doubt; see the notes after the results.", "values": {"mean_charges_e": {"Tl": 0.79, "Ag": 0.68, "I": 1.03, "Cl": -0.55}, "charges_of_unlike_sites_e": {"Cl1": -0.51, "Cl2": -0.62, "Cl3": -0.51}, "mean_basin_volumes_Å3": {"Tl": 36.7, "Ag": 17.7, "I": 27.5, "Cl": 31.3}}, "structure": {"cell": {"a": 10.543, "b": 10.493, "c": 6.876, "beta": 125.98}, "sites": [["Tl", "4g", 0, 0.2282, 0], ["Ag", "2c", 0, 0, 0.5], ["I", "2d", 0, 0.5, 0.5], ["Cl", "4h", 0, 0.2549, 0.5], ["Cl", "4i", 0.1456, 0, 0.9335], ["Cl", "4i", 0.2947, 0, 0.5832]], "relaxed_in": "r²SCAN+rVV10", "starting_structure": "a calculated one from the Alexandria database"}, "ground_state": {"method": "r²SCAN+rVV10", "program": "our DFT code", "energy_above_hull_meV_per_atom": 93, "magnetic_order": "none"}, "notes_on_the_results": {"notes": ["The remaining notes are on the crystal's structure and ground state.", "The crystal's relaxation moved far from the starting structure.", "The crystal's relaxation began in space group Cm with 10 atoms in the primitive cell, and ended within 0.03 Å of the higher symmetry of space group C2/m."]}, "run_times": {"this_property": ["Our DFT code, r²SCAN+rVV10 single point with Bader charges (10 atoms, 144 k-points): 12 s on 16 vCPUs (AMD EPYC)."]}}